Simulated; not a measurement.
{"formula": "Co(CO3)(O2)", "space_group": "P1", "property": "electric field gradients and quadrupole couplings", "method": {"name": "r²SCAN+U+rVV10 (U = 2.3 eV on Co)", "program": "dft", "known_error": "In our tests on 74 crystals, none a known magnet or with a U, 83 quadrupole couplings lay typically 10% from the measured ones, but small ones can be far off, and in four salts with nearly degenerate d orbitals Fe's Mössbauer splittings were mostly 1.6 to 3 times too large."}, "notes": ["The gradients are for atoms at rest. Vzz is the tensor's principal value of largest size. A coupling is the size of eQVzz/h, for the isotope's tabulated quadrupole moment Q (Stone, IAEA, INDC(NDS)-0833, 2021). A site's number counts its element's sites in the structure's order.", "The gradients are those of the magnetic state, whose order, uneven filling of the orbitals or slight distortion can give a site a gradient or an asymmetry that the structure's symmetry forbids. Where it makes a site's atoms differ, the largest is given. An NQR line leaves out the hyperfine field of that order, which would split it.", "The remaining notes are on the crystal's structure and ground state.", "In our tests on oxides, the gap in r²SCAN with a U missed measured ones by 0.5 eV on average, and was about as often too wide as too narrow.", "r²SCAN+U+rVV10 can choose the wrong magnetic order, or give one to a crystal that really has none."], "caution": "Some of these results are doubtful; see the notes after them.", "values": {"sites": {"Co": {"Vzz_1e21_V_per_m2": 10.2, "asymmetry": 0.16, "Vzz_axis": "at 69° to its shortest bond (to O)", "isotope": "59Co", "quadrupole_coupling_size_MHz": 103, "highest_NQR_line_MHz": 22.1}, "C": {"Vzz_1e21_V_per_m2": 2.95, "asymmetry": 0.4}, "O1": {"Vzz_1e21_V_per_m2": 14.8, "asymmetry": 0.04, "isotope": "17O", "quadrupole_coupling_size_MHz": 9.16, "highest_NQR_line_MHz": 2.75}, "O2": {"Vzz_1e21_V_per_m2": 14.8, "asymmetry": 0.17, "isotope": "17O", "quadrupole_coupling_size_MHz": 9.13, "highest_NQR_line_MHz": 2.72}, "O3": {"Vzz_1e21_V_per_m2": 12.6, "asymmetry": 0.99, "isotope": "17O", "quadrupole_coupling_size_MHz": 7.78, "highest_NQR_line_MHz": 2.06}, "O4": {"Vzz_1e21_V_per_m2": 11.5, "asymmetry": 0.88, "isotope": "17O", "quadrupole_coupling_size_MHz": 7.1, "highest_NQR_line_MHz": 1.91}, "O5": {"Vzz_1e21_V_per_m2": -10.0, "asymmetry": 0.93, "isotope": "17O", "quadrupole_coupling_size_MHz": 6.21, "highest_NQR_line_MHz": 1.66}}}, "structure": {"cell": {"a": 3.18, "b": 4.552, "c": 5.794, "alpha": 80.11, "beta": 82.1, "gamma": 86.92}, "sites": [["Co", "1a", 0, 0, 0], ["C", "1a", 0.5865, 0.4383, 0.0792], ["O", "1a", 0.0401, 0.7292, 0.5486], ["O", "1a", 0.1645, 0.9323, 0.6289], ["O", "1a", 0.5012, 0.7214, 0.0769], ["O", "1a", 0.4964, 0.3103, 0.9079], ["O", "1a", 0.792, 0.2889, 0.2329]], "relaxed_in": "r²SCAN+U+rVV10 (U = 2.3 eV on Co)", "starting_structure": "a calculated one from the Alexandria database"}, "ground_state": {"method": "r²SCAN+U+rVV10", "program": "dft", "energy_above_hull_meV_per_atom": 124, "magnetic_order": "ferrimagnetic", "kind_of_order_is_decided_in_this_method": false}, "notes_on_the_results": {"notes": ["By Löwdin's projections, Co's d orbitals hold 7.23 electrons, and dxy + dx²−y² − (dxz + dyz)/2 − dz² is +0.20, with z along the axis of Vzz. These counts move charge from anions to cations, so they compare only between sites with like neighbours, and to about 0.03 electron. A positive imbalance makes Vzz more positive, but uneven p orbitals, which aren't counted, often outweigh it.", "Where the asymmetry is near 1, Vzz's sign and axis say little.", "The remaining notes are on the crystal's structure and ground state.", "The crystal holds O₂ or O₃ units that are hardly reduced. They gain from oxygen's fitted energy without having reacted, so it looks more stable than it is.", "The magnetic order is undecided, since the lowest states are too close to rank with confidence.", "The electrons with a U may settle in several states, and this is the lowest that a search found in this cell."]}, "run_times": {"this_property": ["r²SCAN+U+rVV10 single point with electric field gradients (7 atoms, 468 k-points, spin-polarised): 77 s on 16 vCPUs (Intel Xeon).", "r²SCAN+U+rVV10 single point (7 atoms, 468 k-points, spin-polarised): 37 s on 16 vCPUs (Intel Xeon).", "Together these used 30 vCPU-minutes."]}}